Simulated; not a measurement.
{"formula": "Cr2FeIr9", "space_group": "P4/mmm", "property": "magnetic ground state among collinear orders", "method": {"name": "r²SCAN", "program": "dft", "known_error": "On metals of V to Ni other than oxides and halides in our tests, it told rightly whether a magnet has a net moment or is an antiferromagnet in 82 of 96, made strong magnets' net moments 14% too large on average, and gave moments to 13 of 22 that have no magnetic order. Its competing phases and elements may have used any of our builds. Put on one zero, their energies agreed within 0.13 meV per atom in nine of ten, but about one magnetic run in fifty ended in another state."}, "notes": ["The moments are spins alone, and a site's is that within a sphere whose radius is about 0.4 of its atom's shortest bond.", "A label such as Ir1 counts that element's sites, in the structure's order.", "The values with spin–orbit coupling rest on a further run, with no atom moved and the spins started along c. All the others leave it out.", "The polarisation is averaged over about 0.1 eV.", "Moments that are too large can reverse the polarisation's sign, as they do in iron.", "r²SCAN puts the magnetic metals Cr, Fe and Co too low in energy beside many of their compounds, so one that has been made can seem unstable, most of all where that element is among its competing phases.", "In our tests r²SCAN made most magnetic metals' net moments too large, a few by over half. A weak moment can be several times too large, and even a large one may not be real."], "caution": "Some of these results are doubtful; see the notes after them.", "values": {"magnetic_order": "ferromagnetic", "kind_of_order_is_decided_in_this_method": false, "net_moment_μB_per_formula_unit": 5.81, "magnetisation_T": 0.41, "site_moments_μB": {"Cr": 2.14, "Fe": 3.24, "Ir1": 0.05, "Ir2": -0.29, "Ir3": -0.27, "Ir4": -0.12}, "spin_polarisation_at_fermi_level_percent": 48, "with_spin_orbit": {"sizes_of_spin_moments_μB": {"Cr": 2.16, "Fe": 3.23, "Ir": {"from": 0.06, "to": 0.27}}, "net_spin_moment_μB_per_formula_unit": 5.96}, "without_it_on_the_same_k_points": {"sizes_of_spin_moments_μB": {"Cr": 2.13, "Fe": 3.24, "Ir": {"from": 0.06, "to": 0.27}}, "net_spin_moment_μB_per_formula_unit": 5.9}, "list_of_orders": [{"order": "parallel spins", "energy_meV_per_magnetic_atom": 0}, {"order": "Cr opposed to Fe (spins opposed in all of the Cr–Fe pairs at 3.78 Å, none of the Cr–Cr pairs at 3.81 Å and none at 3.85 Å)", "energy_meV_per_magnetic_atom": 4.6}, {"order": "spins opposed in half of the Cr–Fe pairs at 3.78 Å, none of the Cr–Cr pairs at 3.81 Å and half at 3.85 Å", "energy_meV_per_magnetic_atom": 17.4}]}, "structure": {"cell": {"a": 3.805, "c": 11.411}, "sites": [["Cr", "2g", 0, 0, 0.3311], ["Fe", "1a", 0, 0, 0], ["Ir", "1c", 0.5, 0.5, 0], ["Ir", "2e", 0, 0.5, 0.5], ["Ir", "2h", 0.5, 0.5, 0.3344], ["Ir", "4i", 0, 0.5, 0.1682]], "relaxed_in": "r²SCAN", "starting_structure": "a calculated one from the Alexandria database"}, "ground_state": {"method": "r²SCAN", "program": "dft", "energy_above_hull_meV_per_atom": 18}, "notes_on_the_results": {"notes": ["By their coarse meshes of k-points, the list's energies can be several meV off.", "The magnetic order is undecided, since the lowest states are too close to rank with confidence. One of them has a net moment of 0.9 μB per formula unit, and the values are for another. The opposed moments on Ir are too small to count in the order's name, and over 0.5 μB they would make it ferrimagnetic.", "This is the lowest state found from 15 collinear starts. The list's distances and energies, per Cr or Fe atom, are from rougher runs with fewer k-points, on the structure relaxed from parallel spins. With the two compared states relaxed and with the full k-points, the best other state lies 0.2 meV per Cr or Fe atom higher. The list leaves out further states, from +31 up."]}}